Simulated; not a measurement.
{"material": "I4₁/amd Sn(100) on P6₃/mmc Cr₂AlC(10-10)", "family": "joints between two conductors", "design": {"substrate": "Cr2AlC", "film": "Sn", "fit": 1}, "method": "One abrupt interface between two stoichiometric slabs in vacuum, at 0 K, with the film strained to the substrate. Indices are on the axes of each space group's standard setting. Each crystal was relaxed beforehand in r²SCAN+rVV10 in VASP. The learned potential PET-MAD ranked its faces and endings, and with D3 chose the arrangement, and but for magnetic metals and some other magnets set the film's thinning and inner displacements and each slab's far face, which DFT holds as they are. r²SCAN+rVV10 in our DFT code (PAW, 480 eV, dipole correction) relaxed up to 6 Å on each side of the interface, and the same atoms of each slab alone, for up to three pairs of endings. The values are those of the pair with the highest work of separation less the cost of its two cuts, which is the potential's less what the bare slabs gain in DFT.", "check_against_measurements": {"summary": "The works were compared with published values for 30 pairs. The 6 pairs of solid elements, whose values rest on estimated surface energies, were 0.27 J/m² off (root mean square), but the 24 of a metal on a carbide, nitride or boride, mostly measured as liquid drops and then raised by 28% (the median by which the solid metals' calculated surface energies exceed their liquids' measured surface tensions), were 1.3 J/m² too high on average, and their differences hardly beat predicting none (1.15 against 1.26 J/m²). The work functions of 41 faces, nearly all of elements, were 0.31 eV off, and 0.11 eV too low on average. Works between other compounds, and the distance, are unchecked. About a fifth of the library was added after this comparison: most of its magnets, ordered alloys and semimetals, every crystal of over 24 atoms, and those with Pr, Nd or a noble gas.", "properties": {"work of separation": {"bar": "missed, with an error in a change of 1.18 J/m², against a bar of 0.45 and 1.44 for predicting no change", "least_change_taken_as_resolved": "1.45 J/m²"}, "contact potential": {"bar": "missed, with an error in a change of 0.41 eV, against a bar of 0.30 and 0.82 for predicting no change", "least_change_taken_as_resolved": "0.45 eV"}}}, "warnings": ["Cr₂AlC is taken to have no magnetic order, and so has no spin here, whether or not r²SCAN would give it a moment.", "Nothing tests how far the two crystals would react in time, or whether this interface could be grown. Other faces, endings or oxygen contents can give very different values."], "caution": "Some of these results are doubtful; see the notes after them.", "substrate": {"formula": "Cr2AlC", "space_group": "P6_3/mmc", "lattice_lengths_A": [2.824, 2.824, 12.603], "face": "(10-10)", "cells_in_the_ending": 1, "outer_planes_before_relaxing": "Al, Cr₂ at 0.8 Å, C₂ at 1.6 Å, Cr₂Al at 2.4 Å", "on_the_relaxed_bare_face": "each element's outermost atom lies at a depth of 0.0 Å for Al, 1.0 Å for Cr and 1.4 Å for C", "bare_work_function_eV": 4.44}, "film": {"formula": "Sn", "space_group": "I4_1/amd", "lattice_lengths_A": [5.836, 5.836, 3.185], "face": "(100)", "cells_in_the_ending": 1, "outer_planes_before_relaxing": "Sn₂, Sn₂ at 2.9 Å", "note": "The lattice lengths are the unstrained crystal's, and the bare levels the strained film's.", "bare_work_function_eV": 4.08}, "fit": "4 cells of Sn(100) on 2 of Cr₂AlC(10-10), with [010] along [1-210], in 71.2 Å² and 112 atoms; the film is strained by −1.1% and −3.2% in the plane and +1.8% along its normal", "values": {"work_of_separation_J_per_m2": 1.56, "shortest_distance_across_A": 2.66, "contact_potential_eV": -0.36}, "standard_errors": {}, "definitions": {"work_of_separation_J_per_m2": "The energy to part the interface into two relaxed slabs, with the film still strained.", "shortest_distance_across_A": "The shortest distance between an atom of the substrate and one of the film.", "contact_potential_eV": "The film's work function less the substrate's, on the bare faces that join."}, "search": ["the learned potential PET-MAD, with D3's dispersion, relaxed 32 placings, and has a work of separation of 1.51 J/m² for this one", "Cr₂AlC ends, before relaxing and in one cell of its face, in Al, Cr₂ at 0.8 Å, C₂ at 1.6 Å, Cr₂Al at 2.4 Å", "Sn ends, before relaxing and in one cell of its face, in Sn₂, Sn₂ at 2.9 Å"], "other_endings": [], "bonding": "shortest distance across 2.66 Å (Sn–Cr, the film's atom first); contacts within 1.17 times their covalent radii and 0.7 Å of both atoms' shortest: Sn–Cr 16.9 per nm² at 2.66–2.99 Å, Sn–Al 8.4 per nm² at 2.74–3.03 Å", "structure": {"cell_A": [[5.648, 0.0, 0.0], [0.0, 12.603, 0.0], [0.0, 0.0, 38.4]], "symbols": "Al Cr Cr C C Cr Cr Al Cr Cr Al C C Cr Cr Al Cr Cr Al C C Cr Cr Al Cr Cr Al C C Cr Cr Al Cr Cr Al C C Cr Cr Al Al Cr Cr C C Cr Cr Al Cr Cr Al C C Cr Cr Al Cr Cr Al C C Cr Cr Al Cr Cr Al C C Cr Cr Al Cr Cr Al C C Cr Cr Al Sn Sn Sn Sn Sn Sn Sn Sn Sn Sn Sn Sn Sn Sn Sn Sn Sn Sn Sn Sn Sn Sn Sn Sn Sn Sn Sn Sn Sn Sn Sn Sn", "substrate_atoms": 80, "positions_from_the_learned_potential_A": [[0.0, 9.45, 7.64], [1.41, 7.42, 8.53], [1.41, 11.49, 8.53], [5.65, 0.09, 8.98], [0.0, 6.22, 8.98], [1.41, 5.28, 9.93], [1.41, 1.02, 9.93], [1.41, 9.45, 9.99], [0.0, 7.34, 10.72], [0.0, 11.56, 10.72], [5.65, 3.15, 10.59], [1.41, 0.04, 11.53], [1.41, 6.26, 11.53], [2.83, 5.21, 12.35], [2.83, 1.1, 12.35], [2.82, 9.45, 12.37], [1.41, 7.36, 13.15], [1.41, 11.54, 13.15], [1.41, 3.15, 13.13], [0.0, 0.0, 13.95], [0.0, 6.3, 13.95], [1.41, 5.23, 14.77], [1.41, 1.08, 14.76], [1.41, 9.45, 14.77], [5.65, 7.38, 15.56], [0.0, 11.54, 15.56], [0.0, 3.15, 15.55], [1.41, 0.01, 16.36], [1.41, 6.31, 16.38], [2.82, 5.26, 17.21], [2.83, 1.05, 17.2], [2.82, 9.46, 17.18], [1.41, 7.35, 18.0], [1.41, 11.59, 17.98], [1.41, 3.14, 17.94], [0.0, 12.54, 18.9], [5.65, 6.36, 18.88], [1.42, 5.24, 19.53], [1.41, 1.07, 19.55], [0.01, 3.25, 20.27], [2.83, 9.45, 7.64], [4.24, 7.42, 8.53], [4.24, 11.49, 8.53], [2.82, 0.09, 8.98], [2.83, 6.22, 8.98], [4.24, 5.28, 9.93], [4.24, 1.02, 9.93], [4.24, 9.45, 9.99], [2.82, 7.34, 10.72], [2.83, 11.56, 10.72], [2.82, 3.15, 10.59], [4.24, 0.04, 11.53], [4.24, 6.26, 11.53], [0.0, 5.21, 12.35], [0.0, 1.1, 12.35], [5.65, 9.45, 12.37], [4.24, 7.36, 13.15], [4.24, 11.54, 13.15], [4.24, 3.15, 13.13], [2.82, 0.0, 13.95], [2.82, 6.3, 13.95], [4.24, 5.23, 14.76], [4.24, 1.07, 14.76], [4.23, 9.45, 14.77], [2.83, 7.38, 15.56], [2.82, 11.54, 15.56], [2.82, 3.15, 15.55], [4.24, 12.6, 16.38], [4.23, 6.29, 16.36], [0.0, 5.25, 17.2], [0.0, 1.04, 17.2], [5.64, 9.45, 17.18], [4.23, 7.32, 17.98], [4.24, 11.57, 18.0], [4.24, 3.15, 17.94], [2.83, 12.55, 18.88], [2.82, 6.38, 18.9], [4.23, 5.24, 19.54], [4.25, 1.07, 19.54], [2.83, 3.06, 20.27], [0.05, 5.67, 30.76], [2.87, 3.78, 30.76], [2.87, 4.11, 27.78], [0.05, 5.33, 27.78], [0.07, 5.65, 24.7], [2.89, 3.75, 24.54], [2.83, 5.26, 21.95], [5.64, 6.32, 21.69], [0.05, 8.82, 30.76], [2.87, 6.93, 30.76], [2.87, 7.26, 27.78], [0.05, 8.48, 27.78], [5.64, 8.75, 24.83], [2.92, 6.84, 24.9], [4.16, 9.28, 19.77], [2.12, 8.43, 22.35], [0.05, 11.97, 30.76], [2.87, 10.08, 30.76], [2.87, 10.41, 27.78], [0.05, 11.63, 27.78], [0.1, 12.04, 24.9], [2.81, 10.14, 24.84], [4.94, 10.46, 22.35], [1.33, 9.66, 19.79], [0.05, 2.51, 30.76], [2.87, 0.62, 30.76], [2.87, 0.96, 27.78], [0.05, 2.18, 27.78], [0.07, 2.54, 24.56], [2.9, 0.63, 24.7], [2.81, 12.58, 21.7], [5.64, 1.04, 21.95]], "relaxed_positions_A": [[0.0, 9.45, 7.64], [1.41, 7.42, 8.53], [1.41, 11.49, 8.53], [5.65, 0.09, 8.98], [0.0, 6.22, 8.98], [1.41, 5.28, 9.93], [1.41, 1.02, 9.93], [1.41, 9.45, 9.99], [0.0, 7.34, 10.72], [0.0, 11.56, 10.72], [5.65, 3.15, 10.59], [1.41, 0.04, 11.53], [1.41, 6.26, 11.53], [2.83, 5.21, 12.35], [2.83, 1.1, 12.35], [2.82, 9.45, 12.37], [1.41, 7.36, 13.15], [1.41, 11.54, 13.15], [1.41, 3.15, 13.13], [0.0, 0.0, 13.95], [0.0, 6.3, 13.95], [1.41, 5.24, 14.78], [1.41, 1.07, 14.77], [1.41, 9.45, 14.78], [5.65, 7.36, 15.58], [0.0, 11.54, 15.58], [0.0, 3.15, 15.57], [1.41, 0.01, 16.39], [1.41, 6.32, 16.41], [2.82, 5.24, 17.22], [2.83, 1.07, 17.22], [2.82, 9.45, 17.23], [1.41, 7.33, 18.04], [1.42, 11.6, 18.01], [1.41, 3.15, 17.98], [0.0, 12.54, 18.93], [5.66, 6.33, 18.91], [1.44, 5.21, 19.57], [1.4, 1.09, 19.58], [0.01, 3.25, 20.34], [2.83, 9.45, 7.64], [4.24, 7.42, 8.53], [4.24, 11.49, 8.53], [2.82, 0.09, 8.98], [2.83, 6.22, 8.98], [4.24, 5.28, 9.93], [4.24, 1.02, 9.93], [4.24, 9.45, 9.99], [2.82, 7.34, 10.72], [2.83, 11.56, 10.72], [2.82, 3.15, 10.59], [4.24, 0.04, 11.53], [4.24, 6.26, 11.53], [0.0, 5.21, 12.35], [0.0, 1.1, 12.35], [5.65, 9.45, 12.37], [4.24, 7.36, 13.15], [4.24, 11.54, 13.15], [4.24, 3.15, 13.13], [2.82, 0.0, 13.95], [2.82, 6.3, 13.95], [4.24, 5.23, 14.77], [4.24, 1.06, 14.78], [4.24, 9.45, 14.78], [2.83, 7.37, 15.58], [2.82, 11.54, 15.58], [2.82, 3.15, 15.57], [4.24, 12.59, 16.41], [4.24, 6.29, 16.39], [0.01, 5.23, 17.22], [0.0, 1.05, 17.22], [5.65, 9.45, 17.23], [4.24, 7.3, 18.01], [4.24, 11.57, 18.03], [4.24, 3.15, 17.98], [2.83, 12.58, 18.91], [2.83, 6.37, 18.93], [4.22, 5.21, 19.58], [4.26, 1.09, 19.57], [2.83, 3.05, 20.33], [0.04, 5.67, 30.82], [2.86, 3.78, 30.82], [2.86, 4.11, 27.84], [0.04, 5.33, 27.84], [0.08, 5.7, 24.69], [2.9, 3.75, 24.61], [2.81, 5.23, 22.0], [5.62, 6.35, 21.69], [0.04, 8.82, 30.82], [2.86, 6.93, 30.82], [2.86, 7.26, 27.84], [0.04, 8.48, 27.84], [5.59, 8.77, 24.88], [2.92, 6.86, 24.94], [4.17, 9.21, 19.86], [2.05, 8.45, 22.48], [0.04, 11.97, 30.82], [2.86, 10.08, 30.82], [2.86, 10.41, 27.84], [0.04, 11.63, 27.84], [0.1, 12.04, 24.94], [2.76, 10.12, 24.88], [4.86, 10.45, 22.48], [1.35, 9.7, 19.86], [0.04, 2.52, 30.82], [2.86, 0.63, 30.82], [2.86, 0.96, 27.84], [0.04, 2.18, 27.84], [0.08, 2.55, 24.61], [2.9, 0.6, 24.69], [2.79, 12.55, 21.69], [5.63, 1.07, 22.0]], "largest_force_eV_per_A": 0.07}, "notes_on_the_results": {"warnings": ["The joined cell has rearranged, moving an atom of Sn in Sn by 3.0 Å, and another search could end elsewhere.", "In the joined cell, through much of the slab of Sn, some distances between neighbours have changed by about 0.5 Å beyond any strain, so it may no longer have the structure that is named."]}, "run_times": ["structure search with the learned potential PET-MAD and D3 (112 atoms): 155 s on 16 vCPUs (AMD EPYC).", "r²SCAN+rVV10 relaxation of a slab in our DFT code, 3 runs (32 to 112 atoms): 61 to 260 s each on 16 vCPUs (AMD EPYC).", "r²SCAN+rVV10 single point of a slab in our DFT code, 3 runs (32 to 112 atoms): 51 to 286 s each on 16 vCPUs (AMD EPYC, Intel Xeon)."]}